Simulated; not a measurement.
{"formula": "Fe5P6TeO24", "space_group": "P1", "property": "band gap", "method": {"name": "HSE06, without phonons or spin–orbit coupling, but for the values that name the coupling", "program": "dft", "known_error": "In our tests on 44 magnetic insulators of 3d metals, HSE06 missed the measured gap, mostly an edge of absorption, by 0.7 eV on average, and was usually too wide."}, "notes": ["HSE06 can hold up moments and open a false gap in a compound that is really a metal, as many with one d electron or a mixed valence are.", "That is with the moments along c, and is only an estimate, since a magnet's band edges may be other states in the two methods.", "Coordinates of k are in the reciprocal axes of the conventional cell.", "The remaining notes are on the crystal's structure and ground state.", "r²SCAN+U can choose the wrong magnetic order, or give one to a crystal that really has none.", "With a U, an order of the d orbitals can distort a crystal far more than it really does."], "caution": "The crystal's structure or ground state is in some doubt; see the notes after the results.", "structure": {"cell": {"a": 8.462, "b": 8.513, "c": 8.528, "alpha": 60.98, "beta": 61.19, "gamma": 61.21}, "sites": [["Fe", "1a", 0, 0, 0], ["Fe", "1a", 0.1384, 0.1408, 0.1424], ["Fe", "1a", 0.3497, 0.3486, 0.351], ["Fe", "1a", 0.4951, 0.4947, 0.4972], ["Fe", "1a", 0.6402, 0.6417, 0.6433], ["P", "1a", 0.0507, 0.4445, 0.7428], ["P", "1a", 0.2486, 0.9487, 0.5387], ["P", "1a", 0.4425, 0.7415, 0.0519], ["P", "1a", 0.5354, 0.249, 0.9502], ["P", "1a", 0.7421, 0.0494, 0.4436], ["P", "1a", 0.946, 0.5352, 0.2512], ["Te", "1a", 0.8489, 0.8494, 0.852], ["O", "1a", 0.0354, 0.5969, 0.8068], ["O", "1a", 0.047, 0.2571, 0.9091], ["O", "1a", 0.0786, 0.9389, 0.7399], ["O", "1a", 0.1046, 0.5002, 0.3103], ["O", "1a", 0.1808, 0.9874, 0.385], ["O", "1a", 0.248, 0.4213, 0.5905], ["O", "1a", 0.2529, 0.9059, 0.0512], ["O", "1a", 0.3053, 0.107, 0.5074], ["O", "1a", 0.3828, 0.1803, 0.9856], ["O", "1a", 0.4003, 0.752, 0.5685], ["O", "1a", 0.4203, 0.586, 0.2455], ["O", "1a", 0.5014, 0.3041, 0.1099], ["O", "1a", 0.5106, 0.6765, 0.8879], ["O", "1a", 0.5625, 0.4038, 0.7557], ["O", "1a", 0.5888, 0.245, 0.4204], ["O", "1a", 0.5929, 0.8074, 0.0399], ["O", "1a", 0.6753, 0.8874, 0.5049], ["O", "1a", 0.7382, 0.0806, 0.9397], ["O", "1a", 0.7484, 0.562, 0.4037], ["O", "1a", 0.8061, 0.0317, 0.5976], ["O", "1a", 0.8894, 0.5098, 0.6729], ["O", "1a", 0.9084, 0.0504, 0.2562], ["O", "1a", 0.9374, 0.7372, 0.0828], ["O", "1a", 0.9831, 0.3844, 0.1812]], "relaxed_in": "r²SCAN+U (U = 2.5 eV on Fe)", "starting_structure": "a calculated one from the Materials Project"}, "values": {"band_gap_eV": 0.58, "gap_type": "direct", "valence_top_at": "Γ", "conduction_bottom_at": "Γ", "least_direct_gap_eV": 0.58, "band_gap_with_spin_orbit_eV": 0.59, "sizes_of_the_largest_moments_within_atomic_spheres_μB": {"Fe": 4.06, "O": 0.13, "Te": 0.12}}, "ground_state": {"method": "r²SCAN+U", "program": "dft", "energy_above_hull_meV_per_atom": 62, "band_gap_eV": 0.19, "band_gap_with_spin_orbit_eV": 0.2, "magnetic_order": "ferrimagnetic"}, "notes_on_the_results": {"notes": ["Both edges belong to the minority spin.", "The valence bands are as high at the zone-boundary point k = (0, 0, 0.5), to within 0.01 eV.", "The gap with spin–orbit coupling is HSE06's, plus the 0.01 eV that the coupling adds to the gap in r²SCAN+U on this structure.", "The coupling changes the ground state's gap by at most a third, and on average narrows its direct gaps by under a third of the least one, so the bands are taken not to be inverted by it.", "The remaining notes are on the crystal's structure and ground state.", "The crystal's structure is within 0.1 Å of space group R3.", "The crystal's relaxation began in space group R3 with 36 atoms in the primitive cell, and didn't keep that symmetry.", "The ground state's band edges weren't searched for again with spin–orbit coupling, so its gap with that may be too wide."]}, "run_times": {"this_property": ["HSE06 single point with band energies, 3 runs (36 atoms, 3×3×3 k-mesh, bands at 7 k-points, spin-polarised): 2.4 to 2.9 min each on 32 vCPUs (AMD EPYC), summing to 8.0 min.", "PBEsol+U single point, 2 runs (36 atoms, 8 k-points, spin-polarised): 28 to 50 s each on 4 vCPUs (AMD EPYC).", "PBEsol+U search for the lowest filling of the orbitals (36 atoms, 8 k-points, spin-polarised, light settings): 4.0 min on 4 vCPUs (AMD EPYC).", "Together these used 4.6 vCPU-hours."]}}